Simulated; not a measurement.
{"formula": "Rb3SrZn2F9", "space_group": "P-3m1", "property": "Bader charges", "method": {"name": "r²SCAN, with Bader's analysis of the density", "program": "our DFT code", "known_error": "In our tests on over 100 crystals, our DFT code's and VASP's mean charges of an element differed by 0.01 e in the median, and by about 0.3 e at most, in perchlorates, where our DFT code's match a calculation with all the electrons."}, "notes": ["A Bader charge is not an oxidation state: in a salt it's usually smaller, and in an alloy it also counts how the atoms share the space.", "Our own script averages the atoms' charges, and gives any maximum of the density on a bond between two like atoms of a non-metal or metalloid to those atoms.", "The remaining notes are on the crystal's structure and ground state.", "The gap of a halide in r²SCAN is typically 25 to 35% too narrow, by our tests."], "structure": {"cell": {"a": 6.035, "c": 7.551}, "sites": [["Rb", "1a", 0, 0, 0], ["Rb", "2d", "1/3", "2/3", 0.3135], ["Sr", "1b", 0, 0, 0.5], ["Zn", "2d", "1/3", "2/3", 0.8481], ["F", "3e", 0.5, 0, 0], ["F", "6i", 0.178, 0.822, 0.6909]], "relaxed_in": "r²SCAN", "starting_structure": "a calculated one from the Alexandria database"}, "values": {"mean_charges_e": {"Rb": 0.9, "Sr": 1.69, "Zn": 1.51, "F": -0.82}, "mean_basin_volumes_Å3": {"Rb": 24.1, "Sr": 15.9, "Zn": 8.6, "F": 14.8}}, "ground_state": {"method": "r²SCAN", "program": "our DFT code", "energy_above_hull_meV_per_atom": 32, "magnetic_order": "none"}, "run_times": {"this_property": ["Our DFT code, r²SCAN single point with Bader charges (15 atoms, 144 k-points): 20 s on 4 vCPUs (Intel Xeon)."]}}